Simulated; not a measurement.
{"formula": "KCaScCl6", "space_group": "P-31c", "property": "refractive index and optical absorption", "method": {"name": "r²SCAN+rVV10 by independent particles, moved to HSE06's gap, without excitons, local fields, phonons or spin–orbit coupling", "program": "dft", "known_error": "In our tests on 54 crystals with direct gaps over 1.2 eV, it missed the refractive index measured below the gap by 3% on average, while Abbe numbers were about a quarter too high, and absorption near the edge was often only half the measured."}, "notes": ["The onsets rest on HSE06's gap, which is too narrow in such halides, and leave out excitons, which lower a real edge and so take back part of that error. In our tests on five, that gap lay from 1.5 eV under the measured edge of absorption to 0.3 above it.", "The remaining notes are on the crystal's structure and ground state.", "The gap of a halide in r²SCAN+rVV10 is typically 25 to 35% too narrow, by our tests."], "values": {"refractive_index_at_long_wavelengths": 1.66, "electronic_permittivity": 2.76, "refractive_index_at_589_nm": 1.69, "refractive_index_at_589_nm_by_polarisation": {"across c": 1.69, "along c": 1.68}, "birefringence_at_long_wavelengths": 0.014, "birefringence_at_589_nm": 0.015, "abbe_number": 38, "onset_of_direct_absorption_at_1_per_μm_eV": 5.85, "onset_above_band_gap_eV": 0.02, "onset_of_direct_absorption_at_10_per_μm_eV": 5.86, "direct_absorption_at_589_nm_per_μm": 0, "efficiency_of_an_ideal_solar_cell_0.5_μm_thick_by_direct_absorption_percent": 0.0}, "structure": {"cell": {"a": 6.836, "c": 12.871}, "sites": [["K", "2b", 0, 0, 0], ["Ca", "2c", "1/3", "2/3", 0.25], ["Sc", "2d", "2/3", "1/3", 0.25], ["Cl", "12i", 0.0249, 0.3816, 0.6374]], "relaxed_in": "r²SCAN+rVV10", "starting_structure": "a calculated one from the Alexandria database"}, "ground_state": {"method": "r²SCAN+rVV10", "program": "dft", "energy_above_hull_meV_per_atom": 4, "magnetic_order": "none"}, "notes_on_the_results": {"notes": ["Every transition is moved up by 1.17 eV, which makes the least direct gap 5.85 eV, as in HSE06. The band gap in HSE06 is 5.82 eV, and without phonons nothing is absorbed between the two.", "The transition across r²SCAN+rVV10's least direct gap, at M, is weak: its Kane energy 2|p|²/m is 0.24 eV, as a mean over polarisations (0.33 across c and 0.05 along c). That is summed over the 2 transitions within about 0.03 eV of the lowest. The first transition at that point whose mean Kane energy is 1 eV or more lies 0.53 eV higher. But absorption is strong just above that gap, so the transition across the least direct gap doesn't describe the edge.", "Up to 13 eV, the mean ε₂, smoothed by 0.1 eV, has 5 peaks, of which the lowest in energy and the most prominent are 3.3 at 6.4 eV, 2.9 at 7.7 eV, 4.1 at 8.8 eV and 3.0 at 10.0 eV."]}, "run_times": {"this_property": ["HSE06 single point with band energies (18 atoms, 12 k-points, bands at 4 k-points): 26 s on 16 vCPUs (Intel Xeon).", "r²SCAN+rVV10 single point with independent-particle optics (18 atoms, 48 k-points, 184 bands, k·p interpolation between the k-points): 1.9 min on 4 vCPUs (Intel Xeon).", "r²SCAN+rVV10 single point with independent-particle optics (18 atoms, 48 k-points, 1 k-point for the optics, 71 empty bands): 43 s on 4 vCPUs (Intel Xeon).", "Together these used 17 vCPU-minutes."]}}